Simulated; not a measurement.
{"formula": "LaSiBi", "space_group": "Cmcm", "property": "optical response and colour of a metal", "method": {"name": "r²SCAN+rVV10", "program": "dft", "known_error": "In our tests on 21 metals, its reflectance near 633 nm missed the measured one by 4 percentage points in the median, but by 19 to 28 in copper, TiN and AuAl₂, and in an earlier test by 38 in VN."}, "notes": ["The spectrum is that of independent particles, without local fields or spin–orbit coupling. The free electrons' damping isn't calculated, but taken as 0.1 eV. The transitions between bands are smeared by 0.1 eV, and their lifetimes, which would smooth peaks and dips, are left out.", "A reflectance is a flat surface's at normal incidence, and the colour is that of its mirror reflection in daylight. They and ε are means over polarisations. The film is free-standing and has that mean ε, and the sunlight is AM1.5G. The sphere is far smaller than the wavelength, and a value for a range is a mean over photon energy. The dip is the lowest clear local minimum from 390 to 750 nm, and its place is only rough.", "r²SCAN+rVV10 misplaces the f levels of La, so the transitions from or to them are unreliable.", "The lowest plasmon is taken as the first energy at which ε₁ rises through zero with an ε₂ under 2, or under 5 if that zero is sharp. The strongest peak of energy loss can lie far higher. Over 8 eV ε₁ often grazes zero, so the plasmon can be many eV wide, and another zero could have counted. Its energy hasn't been tested against measurement."], "structure": {"cell": {"a": 4.372, "b": 17.617, "c": 4.331}, "sites": [["La", "4c", 0, 0.1, 0.25], ["Si", "4c", 0, 0.4697, 0.25], ["Bi", "4c", 0, 0.3181, 0.25]], "relaxed_in": "r²SCAN+rVV10", "starting_structure": "a calculated one from the Alexandria database"}, "values": {"unscreened_plasma_energy_of_free_electrons_eV": 3.4, "least_unscreened_plasma_energy_over_polarisations_eV": 2.83, "polarisation_of_plasmon_and_onset": "along c", "lowest_plasmon_eV": 13.65, "interband_onset_eV": null, "reflectance_percent": {"450 nm": 49, "550 nm": 45, "633 nm": 47, "650 nm": 47}, "permittivity_at_633_nm": {"ε1": 2.0, "ε2": 16}, "dip_in_reflectance": {"wavelength_nm": 560, "reflectance_percent": 44}, "interband_ε2": {"0.5 eV": 51, "0.75 eV": 34, "1 eV": 27, "1.25 eV": 22, "1.5 eV": 19, "2 eV": 16, "3 eV": 13, "5 eV": 9.1}, "colour_CIELAB": {"L*": 73, "a*": 1, "b*": -3, "C*": 3}, "sunlight_absorbed_by_an_opaque_piece_percent": 47, "daylight_through_a_10_nm_film_percent": 28, "width_of_hyperbolic_range_eV": 0.0, "absorption_of_a_small_sphere_in_water_um2_per_um3": {"400 to 700 nm": 15, "700 to 1350 nm": 7.2}, "mean_interband_ε2_from_800_to_2500_nm": 28}, "ground_state": {"method": "r²SCAN+rVV10", "program": "dft", "energy_above_hull_meV_per_atom": 132, "magnetic_order": "none"}, "notes_on_the_results": {"notes": ["The free electrons' plasma energy is 3.40 eV (3.2 along a, 2.8 along b and 4.0 along c). The plasmon is given for light polarised along c, where the crystal conducts best. That polarisation's ε₁ first rises through zero at 1.64 eV, but with an ε₂ of 16 that is too damped to count as a plasmon. The lowest zero that is sharp, or has little loss, is the plasmon at 13.65 eV.", "For light polarised along c, the ε₂ of the transitions between bands is already over 1 at 0.3 eV, the lowest energy that is looked at, so no onset is given. A clear window, in which it stays under 1 just above the plasmon, is looked for only where the plasmon lies under 5 eV.", "At 633 nm, by axis, ε is 3.7 + 10i along a, 0.96 + 23i along b and 1.3 + 15i along c. Depending on the polarisation, it reflects 37% along a, 55% along b and 47% along c, a contrast of 18 points.", "The absorption of a small sphere of it in water has no strong, clear peak between 0.5 and 5 eV, but rises to 59 μm² per μm³ by 5 eV. The sphere's plasmon needs ε₁ near −3.5 and a small ε₂.", "From 2.32 eV to 3.88 eV, ε₁ is negative for one polarisation and positive for another, and that is the widest of several such stretches. But to count as hyperbolic it has to be larger in size than ε₂ in both, and no such range is 0.05 eV wide. Within that stretch it comes nearest at 2.76 eV, where ε is 5.0 + 13i along a, −3.9 + 16i along b and 0.37 + 15i along c."]}, "run_times": {"this_property": ["r²SCAN+rVV10 single point with independent-particle optics (6 atoms, 384 k-points, 192-point k-mesh for the optics, 101 bands, k·p interpolation between the k-points): 66 s on 4 vCPUs (AMD EPYC)."]}}